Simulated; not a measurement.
{"formula": "AgCuGa2Te2Se2", "space_group": "C2", "property": "point defect", "of": {"defect": "F on Se's site"}, "method": {"name": "DD-RSH-CAM supercell at one k-point, with the atoms held where r²SCAN+rVV10 left them after a search in PBEsol, and corrected for its size", "program": "VASP 6.6.1, with our DFT code for the band gap and the permittivities, our DFT code for the step to the valence-band top, and pydefect 0.10.1 for the correction", "known_error": "Seventeen donors' levels were 0.19 eV from measured ones on average, but the six deeper than 0.1 eV were 0.4 off and the worst 1.7. Any check of this hybrid's levels against measurement, here or in the notes, used r²SCAN's step from the supercell's highest filled level to the valence-band top. None was repeated with the hybrid's own step, which is used here. That step is calculated in our DFT code, and is taken to be the same in VASP."}, "notes": ["Charges from +1 to −1 were calculated, in a supercell of 48 atoms whose images lie 11.1 Å apart. There, at one mean-value k-point, away from Γ, VASP relaxed eleven defect structures with PBEsol, and then, with r²SCAN+rVV10, the best at each charge that the defect held. A relaxation stops, often at its first step in the second functional, once it is predicted to gain under 4 meV more in the first or 8 meV in the second, and that gain is counted. One that runs out of steps may have up to 50 meV left. The size correction (after Kumagai and Oba) uses a static permittivity of 12.0 to 12.6 by axis.", "Only the nearest neighbours are listed, so longer bonds may be left out.", "The remaining notes are on the crystal's structure and ground state.", "r²SCAN+rVV10 puts Cu's and Ag's filled d levels too high, so such a compound's gap is typically 0.6 to 1.1 eV too narrow, and can close.", "With spin–orbit coupling a gap in r²SCAN+rVV10 is usually too narrow, so it needn't be nearer the real one than the gap without."], "caution": "Some of these results are doubtful; see the notes after them.", "structure": {"cell": {"a": 8.38, "b": 11.56, "c": 5.911, "beta": 134.21}, "sites": [["Ag", "2a", 0, 0, 0], ["Cu", "2b", 0, 0.7792, 0.5], ["Ga", "2a", 0, 0.5096, 0], ["Ga", "2b", 0, 0.2717, 0.5], ["Te", "4c", 0.2378, 0.6477, 0.9853], ["Se", "4c", 0.2315, 0.3855, 0.466]], "relaxed_in": "r²SCAN+rVV10", "starting_structure": "a calculated one from the Materials Project"}, "values": {"host_band_gap_eV": 1.53, "stable_charges": [1, -1], "transition_levels": [{"charges": "+1/-1", "above_valence_band_eV": 0.98, "below_conduction_band_eV": 0.55}]}, "ground_state": {"method": "r²SCAN+rVV10", "program": "our DFT code", "energy_above_hull_meV_per_atom": 34, "magnetic_order": "none"}, "notes_on_the_results": {"notes": ["VASP then ran DD-RSH-CAM on four of the defect's structures and on the perfect cell, with the atoms held. Those are the states that were stable in r²SCAN or might become so, and the hybrid hasn't tested any other charge. The valence-band top is the perfect cell's highest level, moved by DD-RSH-CAM's own step from its k-point to the true top, and the gap of 1.5 eV is DD-RSH-CAM's by our DFT code. These values leave out spin–orbit coupling, which narrows the ground state's gap by 0.12 eV. The step from the perfect cell's highest filled level to the valence-band top is 0.22 eV, by two DD-RSH-CAM runs in our DFT code on r²SCAN+rVV10's structures: the perfect supercell at its one k-point, and the crystal's own cell on a k-mesh. Having only one k-point shifts that level, usually downwards through the exact exchange, and counting the step from it cancels that error. DD-RSH-CAM's share of exact exchange falls from 100% at short range to 10% at long range, which is the inverse of the crystal's electronic permittivity, and is half way between at 0.4 Å. In our tests DD-RSH-CAM gives Cu₂O its measured gap, but makes those of CuCl, CuBr and CuI 0.5 to 0.8 eV too wide.", "As the Fermi level rises through the gap, the defect's charge goes from +1 to −1. (+1/−1) lies 0.98 eV above the valence-band top and 0.55 eV below the conduction-band bottom. It takes more than one electron at once (negative U), and there the charge 0 lies 0.35 eV higher.", "Counting from the valence-band top, the study from r²SCAN+rVV10's energies, in HSE06's gap of 1.2 eV, has (+1/−1) at 0.72 eV. That puts (+1/−1) 0.47 eV below HSE06's conduction-band bottom.", "At a charge of +1, it has 2 Ga at 2.00 Å, where Se had 2 Ga at 2.45 Å, 1 Cu at 2.45 Å and 1 Ag at 2.62 Å (of which 1 Ag is now 3.77 Å away and 1 Cu is now 4.00 Å away), and lies 1.0 Å off the site, and one Cu atom has moved 0.8 Å away from the defect's site. At a charge of −1, it has 1 Ga at 1.86 Å and 1 Cu at 2.50 Å, where Se had 2 Ga at 2.45 Å, 1 Cu at 2.45 Å and 1 Ag at 2.62 Å (of which 1 Ag is now 3.11 Å away and 1 Ga is now 2.80 Å away), and lies 1.1 Å off the site, and one Ga atom has moved 0.9 Å towards the defect's site.", "At a charge of −1, DD-RSH-CAM leaves a force of 0.7 eV/Å, net of any in the perfect cell, on an atom, so that state might gain up to some tenths of an eV by relaxing."]}, "run_times": {"this_property": ["Our DFT code, r²SCAN DFPT permittivity and Born charges with their ground state (8 atoms, 200 k-points, further k-points of its own for the field's response): 1.9 min on 16 vCPUs (AMD EPYC).", "Our DFT code, RPA@r²SCAN dielectric matrix at one q-point with its ground state (8 atoms, 4 k-points, 856 empty bands, 150 eV screening cutoff): 40 s on 16 vCPUs (Intel Xeon).", "Our DFT code, DD-RSH-CAM single point (8 atoms, 75 k-points): 2.1 min on 16 vCPUs (Intel Xeon).", "Our DFT code, DD-RSH-CAM's screened stand-in single point with band energies (8 atoms, 75 k-points, bands at 2 k-points): 1.8 min on 16 vCPUs (Intel Xeon).", "Our DFT code, r²SCAN single point, 2 runs (8 atoms): 11 s (48 k-points) and 45 s (200 k-points) on 4 vCPUs (Intel Xeon).", "Our DFT code, r²SCAN single point with band energies, 3 runs (8 atoms): from 13 s (112 k-points, bands at 4 k-points) to 39 s (120 k-points, bands at 180 k-points) on 4 vCPUs, summing to 75 s.", "Our DFT code, HSE06 single point with band energies (8 atoms, 75 k-points, bands at 2 k-points): 1.9 min on 16 vCPUs (Intel Xeon 6975P-C).", "Our DFT code, r²SCAN DFPT Γ-point phonons, permittivity and Born charges with their ground state (8 atoms, 200 k-points, further k-points of its own for the field's response): 2.9 min on 16 vCPUs (AMD EPYC).", "pydefect, finite-size charge corrections, 16 runs: 1 to 3 s each on 4 vCPUs (AMD EPYC), summing to 29 s.", "Our DFT code, DD-RSH-CAM single point of the perfect supercell for the step to the valence-band top (48 atoms, 1 k-point): 25 s on 16 vCPUs (Intel Xeon).", "Our DFT code, DD-RSH-CAM single point with band edges for the step to the valence-band top (8 atoms, 125 k-points): 40 s on 16 vCPUs (Intel Xeon).", "Its runs, timed or not, include those on the perfect crystal, and the semilocal search for the defect's structures."]}}